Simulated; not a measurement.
{"formula": "LiTaTeO6", "space_group": "R3", "property": "lattice thermal conductivity", "of": {"temperature_K": 600}, "method": {"name": "the phonons' Boltzmann equation with three-phonon, four-phonon and isotope scattering, and wave-like tunnelling between branches, on forces from r²SCAN", "program": "The DFT code, phono3py 4.13 and FourPhonon 1.3, with our own scripts for the force constants", "known_error": "In our test of r²SCAN near 300 K on 44 crystals that are bonded in three dimensions, it lay typically 13% above single crystals' measured values and 50% above polycrystals', and one in ten was off by a factor of 2."}, "notes": ["The crystal is taken as perfectly ordered, and any mixing of its elements on one kind of site, as in a solid solution, would usually lower the conductivity, and greatly if their masses differ widely.", "The conductivity is a mean over directions, for the perfect lattice as it is at 0 K, whether or not that survives to this temperature.", "The force constants were fitted to the forces in 158 randomly displaced supercells, with Born charges found by perturbation theory with r²SCAN.", "The strongest bonds set the cubic forces' share, which says little of a loosely held atom.", "The carriers' medians are weighted by the heat that each mode carries, and that of the free path needn't be the product of the other two. These medians follow whichever modes still carry the heat, so more scattering can raise them.", "Branches are counted from the lowest at each wavevector.", "The phonons' mesh has 1,089 wavevectors, and a listed mode's share of the heat is that of all its equivalent wavevectors together. The modes nearest Γ also stand for the longer waves that the mesh misses, so their shares, and those of the lowest frequencies, depend on the mesh.", "Tunnelling between branches is in the conductivity, and is left out of the shares of the heat and of the medians.", "An element's sites are numbered in the order in which the structure lists them.", "Wavevectors q are in the reciprocal axes of the conventional cell.", "The values leave out spin–orbit coupling.", "The remaining notes are on the crystal's structure and ground state.", "In a wide-gap oxide of Ti, V, Nb, Ta, Mo or W, the gap in r²SCAN is typically 0 to 15% below the measured edge of absorption, by our tests."], "structure": {"cell": {"a": 5.124, "c": 13.428}, "sites": [["Li", "3a", 0, 0, 0], ["Ta", "3a", 0, 0, 0.28], ["Te", "3a", 0, 0, 0.7807], ["O", "9b", 0.0137, 0.4064, 0.536], ["O", "9b", 0.0458, 0.7065, 0.3691]], "relaxed_in": "r²SCAN", "starting_structure": "a calculated one, made by putting other elements into a structure from the Materials Project or the Crystallography Open Database and relaxing it with the learned potential PET-OMat"}, "values": {"conductivity_W_per_m_K": 6.3, "conductivity_by_axis_W_per_m_K": {"a": 5.6, "b": 5.6, "c": 7.8}, "isotopically_pure_conductivity_W_per_m_K": 6.4, "conductivity_in_100_nm_grains_W_per_m_K": 5.0, "conductivity_by_axis_within_one_100_nm_grain_W_per_m_K": {"a": 4.6, "b": 4.6, "c": 5.8}, "frequency_below_which_heat_is_carried_in_100_nm_grains_cm-1": {"50%": 96, "90%": 223}, "percent_of_heat_by_the_lowest_three_branches_in_100_nm_grains": 87, "lattice_thermal_diffusivity_mm2_per_s": 1.9, "isochoric_heat_capacity_MJ_per_m3_K": 3.34, "heat_carriers": {"median_free_path_nm": 16, "median_speed_km_per_s": 3.9, "median_lifetime_ps": 4.1, "percent_of_heat_capacity_that_carries_half_the_heat": 1.4}, "frequency_below_which_heat_is_carried_cm-1": {"50%": 87, "90%": 148}, "percent_of_heat_by_frequency_cm-1": {"0 to 50": 20, "50 to 100": 42, "100 to 150": 29, "150 to 200": 1, "200 to 250": 1, "250 to 300": 2, "300 to 350": 1, "over 350": 4}, "percent_of_heat_by_branch": {"1": 31, "2": 35, "3": 24, "4": 1, "5": 1, "6": 0, "7 to 27": 8}, "modes_that_carry_the_most_heat": [{"branch": 1, "at": "q = (1/11, 0, 0)", "equivalent_wavevectors": 6, "frequency_cm-1": 27, "speed_km_per_s": 4.7, "lifetime_ps": 28, "percent_of_heat": 3.7}, {"branch": 3, "at": "q = (1/11, 0, 0)", "equivalent_wavevectors": 6, "frequency_cm-1": 42, "speed_km_per_s": 6.8, "lifetime_ps": 12, "percent_of_heat": 3.3}, {"branch": 2, "at": "q = (1/11, 0, 0)", "equivalent_wavevectors": 6, "frequency_cm-1": 29, "speed_km_per_s": 4.6, "lifetime_ps": 25, "percent_of_heat": 3.2}, {"branch": 2, "at": "q = (0, 1/11, 1/3)", "equivalent_wavevectors": 6, "frequency_cm-1": 41, "speed_km_per_s": 4.1, "lifetime_ps": 28, "percent_of_heat": 3.1}, {"branch": 3, "at": "q = (0, 0, 1/3)", "equivalent_wavevectors": 2, "frequency_cm-1": 54, "speed_km_per_s": 6.3, "lifetime_ps": 21, "percent_of_heat": 2.5}, {"branch": 2, "at": "q = (1/11, 0, 1/3)", "equivalent_wavevectors": 6, "frequency_cm-1": 55, "speed_km_per_s": 4.9, "lifetime_ps": 10.0, "percent_of_heat": 1.5}, {"branch": 3, "at": "q = (0, 1/11, 1/3)", "equivalent_wavevectors": 6, "frequency_cm-1": 76, "speed_km_per_s": 6.6, "lifetime_ps": 5.4, "percent_of_heat": 1.5}, {"branch": 3, "at": "q = (1/11, 0, 1/3)", "equivalent_wavevectors": 6, "frequency_cm-1": 67, "speed_km_per_s": 5.8, "lifetime_ps": 6.8, "percent_of_heat": 1.5}], "heat_capacity_weighted_anharmonic_linewidth_percent_of_frequency": 3.9, "cubic_forces_at_classical_thermal_displacements_percent_of_harmonic": 20, "four_phonon_percent_of_heat_carrying_phonons_scattering": 12, "tunnelling_percent_of_conductivity": 10}, "ground_state": {"method": "r²SCAN", "program": "dft", "energy_above_hull_meV_per_atom": 0, "magnetic_order": "none"}, "notes_on_the_results": {"notes": ["The conductivity would be 13% higher without four-phonon scattering, and unchanged in the relaxation-time approximation.", "Our own correction for the longest sound waves, which phono3py's mesh samples poorly, gives 10% of the conductivity.", "The grains' walls are taken to scatter every phonon. The conductivity in grains includes 0.61 W/(m K) of tunnelling, which was calculated again with the walls' scattering added to the modes' widths. The values by axis within one grain include tunnelling.", "Tunnelling isn't calculated again for the mean values without four-phonon scattering and with one isotope of each element, but is held at 0.61 W/(m K).", "By the fitted force constants, the lowest optical mode at Γ is 178 cm⁻¹, with 74% of its kinetic energy on O (62% on O1 and 12% on O2) and 16% on Ta; and the lowest mode of the waves that double the cell, at q = (0, 1/2, 1), is 81 cm⁻¹, with 53% of its kinetic energy on Ta, 35% on Te and 12% on O. A mode can be low because its atoms are heavy, so these shares needn't show which atom is held most loosely.", "A separate calculation of its harmonic spectrum, by frozen waves, found no imaginary mode at its own wavevectors."]}, "run_times": {"this_property": ["Drawing of randomly displaced supercells: 2 s on 4 vCPUs (Intel Xeon).", "r²SCAN single point, 162 runs: from 9 s (27 atoms, 9 k-points) to 39 s (45 atoms, 12 k-points) on 4 vCPUs (Intel Xeon), summing to 56 min.", "r²SCAN DFPT permittivity and Born charges with their ground state (9 atoms, 98 k-points, further k-points of its own for the field's response): 10 s on 16 vCPUs (Intel Xeon).", "phono3py and FourPhonon, phonon Boltzmann transport with three-phonon scattering and randomly sampled four-phonon processes, after a fit of force constants to given forces (9 atoms, 1,089 three-phonon q-points): 3.0 min on 16 vCPUs (AMD EPYC).", "Together these used 4.6 vCPU-hours."]}}